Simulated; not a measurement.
{"material": "amorphous Sn₃₈Zn₃₃Ga₂₉ oxide", "family": "amorphous oxide semiconductors", "design": {"base": "Zn", "second": "Ga", "second_percent": 29, "third": "Sn", "third_percent": 38, "fourth": null, "fourth_percent": 0}, "nominal_atomic_percent": {"Ga": 11.49, "O": 60.4, "Sn": 15.05, "Zn": 13.07}, "method": "One cell of this glass, which learned potentials quenched from the melt and DFT then relaxed. One cell's values scatter about the glass's. Springs kept the hot anions from pairing. So fast a quench leaves more disorder than a real glass has, and the composition may really crystallise or unmix. VASP then calculated the cells in r²SCAN+rVV10 at one k-point, without spin. A cell counts as relaxed if no force is over 0.15 eV/Å. A learned potential proposes how the ions follow a strain or a field, and directions in which it slides are pinned. That can leave one cell's modulus a fifth too high. The moduli are Voigt's averages, an upper bound. Neighbours are counted within 1.32 times the cation's usual distance to its three nearest anions, and their means are over the cations. The mean bond length averages each kind of bond's median. The formation energy is from the elements' crystals and molecules, whose runs had their own cutoff and k-meshes, with no correction. The electrons' responses are plain r²SCAN's. ε∞ is from our DFT code, by perturbation theory on a 3×3×3 mesh, with the cells as VASP had relaxed them. The ions' part of κ is VASP's, with Born charges from a finite field at one k-point. The spectrum is VASP's, of independent electrons on a 3×3×3 mesh, with the empty bands raised by HSE06's shift. Tauc's line is fitted where α is 30,000 to 200,000 per cm, and no gap is given where it ends well below the cells' lowest transitions. The index is at 633 nm, from our DFT code's ε∞, with that spectrum's dispersion.", "check_against_measurements": {"summary": "Against measurements on dense films and bulk glasses of oxides and oxynitrides, this method's mean error, and its root-mean-square error in a change, were: density 1% low and 5% (45 cases); Young's modulus 18% low and 21% (29 cases); index 1% high and 3% (34 cases); dielectric constant κ 3% low and 37% (76 cases); Tauc gap 13% low and 23% (31 cases, and 1 with no value). Over amorphous materials of all sorts, they were 1% high and 2% for 50 bond lengths, and 1% high and 13% for 53 coordination numbers. No formation energy or thermal conductivity was compared. Those cases had ε∞ from VASP's finite field at one k-point, so the index and κ with our DFT code's ε∞ haven't been compared with measurements.", "properties": {"density": {"bar": "met", "least_change_taken_as_resolved": "12%"}, "Young's modulus": {"bar": "missed, with an error in a change of 21% (23% among films), against a bar of 11% and 64% for predicting no change", "least_change_taken_as_resolved": "26%"}, "refractive index": {"bar": "missed, with an error in a change of 4.1% among films, against a bar of 3.5% and 19% for predicting no change", "least_change_taken_as_resolved": "7%"}, "dielectric constant κ": {"bar": "missed, with an error in a change of 37% (45% among films), against a bar of 15% and 90% for predicting no change", "least_change_taken_as_resolved": "57%"}, "mean bond length": {"bar": "missed, with an error in a change of 2.7% among films, against a bar of 2% and 22% for predicting no change", "least_change_taken_as_resolved": "4%"}, "mean coordination number": {"bar": "missed, with an error in a change of 13% (15% among films), against a bar of 10% and 69% for predicting no change", "least_change_taken_as_resolved": "17%"}}}, "atoms_in_the_cell": {"Ga": 12, "O": 61, "Sn": 15, "Zn": 13}, "density_g_per_cm3": 6.09, "youngs_modulus_gpa": 131.265, "mean_coordination": 5.15, "mean_bond_length_angstrom": 2.02, "formation_energy_ev_per_atom": -1.801, "static_dielectric_constant": 14.257, "refractive_index": 2.064, "bulk_modulus_gpa": 123.658, "shear_modulus_gpa": 49.606, "electronic_dielectric_constant": 4.091, "hse06_gap_between_levels_at_gamma_ev": 2.63, "failures": [], "structure_from_the_learned_potential": {"cubic_cell_side_angstrom": 10.678, "positions_angstrom": {"Ga": [[5.864, 1.005, 10.179], [5.059, 9.775, 1.981], [6.661, 3.637, 4.05], [2.492, 10.507, 10.517], [4.144, 4.147, 6.433], [7.271, 1.562, 1.898], [6.91, 5.381, 7.553], [8.829, 6.029, 1.355], [10.353, 0.707, 7.202], [7.561, 9.922, 7.709], [3.958, 7.889, 0.081], [1.687, 2.503, 5.049]], "O": [[6.998, 5.827, 0.582], [0.752, 9.677, 9.999], [7.783, 6.596, 8.608], [6.127, 0.297, 1.198], [3.253, 2.672, 3.737], [7.153, 8.464, 6.611], [6.034, 0.436, 5.79], [6.201, 1.945, 3.407], [2.877, 1.078, 5.707], [7.96, 7.003, 2.755], [7.682, 3.462, 1.776], [4.414, 2.744, 7.875], [8.501, 3.86, 4.211], [0.654, 2.392, 3.373], [10.399, 2.294, 0.938], [1.862, 2.297, 9.181], [0.086, 2.109, 6.028], [4.188, 6.466, 1.251], [8.871, 10.507, 6.598], [8.824, 1.375, 2.99], [9.461, 9.935, 1.347], [9.204, 7.277, 0.064], [2.522, 6.912, 7.323], [7.567, 9.752, 3.896], [10.526, 7.258, 7.889], [3.935, 1.012, 10.159], [5.16, 5.663, 7.024], [9.122, 4.419, 10.333], [10.112, 5.175, 2.327], [8.037, 9.41, 9.421], [10.514, 10.119, 3.905], [8.201, 5.464, 6.271], [2.327, 3.61, 6.524], [4.657, 10.187, 3.703], [3.472, 5.318, 5.053], [10.367, 4.274, 7.872], [5.239, 7.543, 4.07], [5.595, 4.833, 3.152], [3.018, 9.553, 8.881], [6.09, 0.288, 8.424], [0.307, 4.942, 5.205], [2.198, 7.347, 10.28], [6.95, 3.787, 8.454], [6.114, 8.324, 1.238], [3.586, 9.401, 0.978], [3.583, 5.025, 9.58], [5.528, 2.867, 10.673], [9.958, 1.391, 8.883], [4.407, 8.813, 6.296], [0.875, 9.919, 7.029], [5.439, 3.174, 5.493], [2.995, 3.598, 0.971], [1.902, 7.718, 4.606], [0.813, 4.955, 10.163], [7.721, 1.619, 10.571], [0.014, 7.719, 2.357], [5.217, 7.869, 9.346], [8.018, 2.346, 6.294], [2.047, 5.525, 2.589], [1.806, 0.538, 1.485], [9.889, 7.661, 4.883]], "Sn": [[1.383, 8.457, 8.42], [6.011, 9.184, 5.061], [7.206, 7.717, 10.142], [0.035, 3.142, 9.666], [4.619, 1.374, 4.623], [9.388, 3.805, 6.101], [5.95, 6.596, 2.339], [0.589, 6.339, 3.751], [10.659, 0.593, 2.288], [3.71, 3.041, 9.811], [9.58, 3.301, 2.586], [7.28, 3.751, 10.435], [3.612, 7.199, 5.474], [9.119, 8.68, 3.253], [2.378, 5.504, 0.56]], "Zn": [[4.698, 9.597, 8.055], [1.256, 5.273, 6.993], [0.724, 9.115, 5.295], [9.799, 5.948, 9.158], [2.661, 1.774, 7.484], [2.272, 2.295, 2.067], [9.112, 0.211, 10.23], [4.109, 6.428, 8.454], [8.902, 7.316, 6.571], [0.045, 8.445, 0.579], [3.64, 4.58, 3.259], [8.077, 0.838, 4.993], [6.333, 2.213, 7.275]]}}, "structure_relaxed_by_dft": {"cubic_cell_side_angstrom": 10.66, "positions_angstrom": {"Ga": [[5.852, 1.007, 10.159], [5.052, 9.746, 1.985], [6.663, 3.633, 4.037], [2.475, 10.494, 10.505], [4.138, 4.139, 6.428], [7.26, 1.556, 1.89], [6.902, 5.383, 7.534], [8.823, 5.959, 1.303], [10.343, 0.708, 7.194], [7.545, 9.908, 7.687], [3.925, 7.894, 0.06], [1.687, 2.508, 5.043]], "O": [[6.955, 5.816, 0.557], [0.73, 9.682, 9.97], [7.778, 6.602, 8.588], [6.111, 0.288, 1.189], [3.257, 2.672, 3.741], [7.141, 8.437, 6.588], [6.042, 0.429, 5.782], [6.182, 1.939, 3.394], [2.878, 1.064, 5.699], [7.957, 6.961, 2.727], [7.675, 3.48, 1.791], [4.408, 2.744, 7.873], [8.507, 3.847, 4.211], [0.66, 2.381, 3.365], [10.362, 2.284, 0.932], [1.85, 2.298, 9.177], [0.082, 2.103, 6.011], [4.175, 6.466, 1.244], [8.872, 10.47, 6.575], [8.809, 1.371, 2.992], [9.437, 9.903, 1.353], [9.19, 7.273, 0.061], [2.519, 6.911, 7.309], [7.548, 9.716, 3.868], [10.513, 7.249, 7.852], [3.918, 1.013, 10.145], [5.152, 5.67, 6.996], [9.099, 4.446, 10.362], [10.116, 5.164, 2.334], [8.018, 9.41, 9.409], [10.473, 10.098, 3.912], [8.191, 5.455, 6.246], [2.318, 3.596, 6.528], [4.642, 10.175, 3.706], [3.448, 5.308, 5.05], [10.338, 4.272, 7.875], [5.229, 7.527, 4.054], [5.584, 4.829, 3.148], [3.031, 9.494, 8.9], [6.072, 0.291, 8.402], [0.318, 4.917, 5.198], [2.144, 7.342, 10.277], [6.949, 3.79, 8.451], [6.117, 8.313, 1.235], [3.559, 9.386, 1.001], [3.572, 5.03, 9.569], [5.505, 2.877, 0.008], [9.928, 1.403, 8.869], [4.406, 8.8, 6.282], [0.905, 9.915, 7.022], [5.441, 3.167, 5.49], [2.979, 3.592, 0.974], [1.906, 7.72, 4.584], [0.809, 4.948, 10.16], [7.709, 1.639, 10.557], [0.037, 7.706, 2.348], [5.218, 7.863, 9.332], [8.014, 2.334, 6.289], [2.049, 5.521, 2.594], [1.788, 0.535, 1.49], [9.873, 7.633, 4.861]], "Sn": [[1.378, 8.44, 8.403], [6.005, 9.165, 5.045], [7.198, 7.714, 10.128], [0.029, 3.142, 9.666], [4.62, 1.369, 4.623], [9.379, 3.796, 6.097], [5.946, 6.582, 2.326], [0.589, 6.328, 3.752], [10.635, 0.581, 2.296], [3.695, 3.044, 9.801], [9.58, 3.295, 2.588], [7.253, 3.759, 10.43], [3.605, 7.19, 5.456], [9.101, 8.644, 3.23], [2.371, 5.503, 0.572]], "Zn": [[4.684, 9.592, 8.029], [1.252, 5.279, 6.98], [0.724, 9.108, 5.287], [9.772, 5.95, 9.123], [2.652, 1.758, 7.48], [2.291, 2.275, 2.076], [9.11, 0.209, 10.222], [4.118, 6.424, 8.436], [8.885, 7.312, 6.553], [0.077, 8.414, 0.573], [3.638, 4.571, 3.249], [8.094, 0.834, 4.967], [6.33, 2.209, 7.268]]}}, "run_times": ["r²SCAN response to a field in our DFT code, 4 runs (96 to 101 atoms): 27 to 30 s each on one H100."]}